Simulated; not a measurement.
{"formula": "RbLaPuBr6", "space_group": "P-31c", "property": "relaxed structure and formation energy", "method": {"name": "r²SCAN+U (U = 1 eV on Pu)", "program": "dft", "known_error": "On 18 oxides and halides of Np and Pu in our tests, each left out of the fit of its elements' energies, it missed measured formation enthalpies by 0.04 eV per atom on average, but, partly against estimated enthalpies, it put some halides 0.05 to 0.27 too low."}, "notes": ["A learned potential took the relaxation's first steps, and DFT finished it. No distortion of lower symmetry was looked for, except any that an order of spins or orbitals brings, so the crystal may be unstable against one.", "The values with spin–orbit coupling rest on a further run, with no atom moved and the spins started along c. All the others leave it out.", "The hull is built from a list of measured and predicted phases of these elements, in the same method. Most of those were relaxed by a learned potential and then loosely by DFT, which in a few left the potential's cell as it was.", "The energies of the metals with a U, and of O₂, F₂ and Cl₂, each have a shift that is fitted to measured formation enthalpies.", "The density takes Pu's mass number as 244.", "Our list of phases has no other structure of this formula, so none was compared.", "The moments on plutonium are the spins alone, without the orbital moment, which opposes the spin and is usually as large or larger. The real moments on plutonium, and their order, may be quite different, or they may vanish. With five 5f electrons plutonium's real moment is about 1 μB at most, and with six it is zero, so a larger spin here doesn't mean a larger real moment.", "Plutonium has no stable isotope, so this crystal is radioactive.", "Its two gaps alone don't show whether spin–orbit coupling has inverted the bands.", "The formation energy isn't corrected for spin–orbit coupling.", "In our tests on NpO₂ and PuO₂, the gap in r²SCAN+U was 0.9 to 1.4 eV too narrow (against the measured gaps in McCleskey et al., J. Appl. Phys. 113, 013515, 2013).", "With spin–orbit coupling a gap in r²SCAN+U is usually too narrow, unless the bands are inverted, so it needn't be nearer the real one than the gap without.", "r²SCAN+U can choose the wrong magnetic order, or give one to a crystal that really has none."], "caution": "Some of these results are doubtful; see the notes after them.", "structure": {"cell": {"a": 7.794, "c": 14.452}, "sites": [["Rb", "2b", 0, 0, 0], ["La", "2c", "1/3", "2/3", 0.25], ["Pu", "2d", "2/3", "1/3", 0.25], ["Br", "12i", 0.0055, 0.3714, 0.1336]], "relaxed_in": "r²SCAN+U (U = 1 eV on Pu)", "before_relaxation": {"source": "a calculated one from the Alexandria database", "space_group": "P-31c", "cell": {"a": 7.714, "c": 15.124}, "sites": [["Rb", "2b", 0, 0, 0], ["La", "2c", "1/3", "2/3", 0.25], ["Pu", "2d", "2/3", "1/3", 0.25], ["Br", "12i", 0.0008, 0.3695, 0.1371]]}}, "values": {"formation_energy_eV_per_atom": -2.088, "energy_above_hull_meV_per_atom": 25, "band_gap_eV": 0.67, "gap_is_direct": true, "least_direct_gap_eV": 0.67, "density_g_per_cm3": 4.14, "volume_Å3_per_atom": 42.24, "magnetic_order": "ferromagnetic", "kind_of_order_is_decided_in_this_method": false, "net_moment_μB_per_formula_unit": 6.0, "band_gap_with_spin_orbit_eV": 0.38, "dimensions_of_bonding": 3, "is_polar": false, "nearest_neighbours_Å": {"La–Br": 2.96, "Pu–Br": 3.02, "Rb–Br": 3.46}, "neighbours": {"Rb": "6 Br at 3.46 Å [RbBr₆ octahedron]", "La": "6 Br at 2.96 Å [LaBr₆ octahedron, angles 83 to 95°]", "Pu": "6 Br at 3.02 Å [PuBr₆ octahedron, angles 81 to 95°]", "Br": "1 La at 2.96 Å, 1 Pu at 3.02 Å and 1 Rb at 3.46 Å"}, "lowest_mixture_of_other_formulas": [{"formula": "Rb2LaBr5", "space_group": "Pnma", "share_of_atoms": 0.444, "formation_energy_eV_per_atom": -2.198, "structure_is_from": "the Materials Project"}, {"formula": "PuBr2", "space_group": "P-3m1", "share_of_atoms": 0.333, "formation_energy_eV_per_atom": -1.874, "structure_is_from": "Alexandria"}, {"formula": "LaBr3", "space_group": "P6_3/m", "share_of_atoms": 0.222, "formation_energy_eV_per_atom": -2.303, "structure_is_from": "the Materials Project"}], "energy_above_that_mixture_meV_per_atom": 25}, "notes_on_the_results": {"notes": ["Through its 6 Br, La shares edges with 3 Pu. Through its 6 Br, Pu shares edges with 3 La. That count leaves out Rb.", "The formation energy is relative to bcc Rb, double hcp La, Pu's fitted energy and solid Br₂.", "The magnetic order is undecided, since the lowest states are too close to rank with confidence. The spins lie 7.8 Å or more apart and hardly couple, so they would be paramagnetic at all but the lowest temperatures.", "Occupations of the f shells' natural orbitals, out of 1 for each spin, with U = 1 eV on Pu: Pu, majority 0.99 × 4, 0.96 × 2, 0.02 and minority 0.02, 0.01 × 5, 0.00. These 5f orbitals are found without spin–orbit coupling, which would mix them, so the real states are combinations of them.", "The electrons with a U may settle in several states, and this is the lowest that a search found in this cell.", "The band gap is direct, at M. Both edges of the gap belong to the majority spin."]}, "run_times": {"relaxation_and_ground_state": ["The learned potential PET-OMat, first guess at the structure, which DFT may not use (18 atoms): 9 s on 4 vCPUs (AMD EPYC).", "r²SCAN+U single point, 6 runs (18 atoms, spin-polarised): from 42 s (12 k-points, light settings) to 1.9 min (32 k-points, light settings) on 4 vCPUs (Intel Xeon), summing to 8.4 min.", "r²SCAN+U single point, 5 runs (spin-polarised): from 40 s (36 atoms, 16 k-points, light settings) to 2.5 min (18 atoms, 96 k-points) on 16 vCPUs, summing to 7.0 min.", "r²SCAN+U search for the lowest filling of the orbitals, 2 runs (18 atoms, 4 k-points, spin-polarised, light settings): 38 to 75 s each on 4 vCPUs (Intel Xeon).", "r²SCAN+U relaxation, 3 runs (18 atoms, spin-polarised): from 1.7 min (75 k-points, 2 steps) to 7.0 min (32 k-points, 10 steps) on 16 vCPUs (Intel Xeon), summing to 11 min.", "r²SCAN+U single point with band energies, 3 runs (18 atoms, spin-polarised): from 54 s (32 k-points, bands at 13 k-points) to 1.8 min (75 k-points, bands at 35 k-points) on 16 vCPUs (Intel Xeon), summing to 4.1 min.", "r²SCAN+U+SOC single point with band energies, 2 runs (18 atoms, 32 k-points): 12 min (bands at 13 k-points) and 19 min (with a search for the band edges over many further k-points) on 16 vCPUs (Intel Xeon).", "Together these used 15 vCPU-hours."]}}